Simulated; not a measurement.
{"formula": "Li4Y3VO8", "space_group": "C2", "property": "magnetic ordering temperature, exchange couplings and magnons", "method": {"name": "r²SCAN+U (U = 1 eV on V) fit to collinear orders' energies, with a classical Monte Carlo", "program": "The DFT code and UppASD 6.0.2", "known_error": "On oxides and fluorides with a U it was mostly too low, and came within a quarter of the measured ordering temperature for 7 of 9 in our first test but only 1 of 11 in a second, where it gave 0.1 to 2 times the measured one, and it was far too high for a ferromagnetic iodide."}, "notes": ["These values belong to the calculated collinear order, which may well not be the real one, and another order would have others.", "The couplings are from the energies of collinear orders, with the relaxed crystal held. 17 runs were made, in cells of up to 64 atoms. The k-meshes have 16 to 36 points.", "The model leaves out anisotropy, which can hold a collinear order against a small gain.", "The Curie–Weiss temperature is much rougher than an ordering temperature, and can have the wrong sign where couplings compete.", "A coupling's neighbours are the number of such pairs that an atom of its first site has, on average.", "With the same couplings, quantum spins S would have mean-field and Curie–Weiss temperatures (S + 1)/S times as large as these classical ones.", "With a U the couplings and magnons may still be too strong. Classical spins order too low, which can hide that in the temperature.", "The remaining notes are on the crystal's structure and ground state.", "In our tests on oxides, the gap in r²SCAN with a U missed measured ones by 0.5 eV on average, and was about as often too wide as too narrow.", "r²SCAN+U can choose the wrong magnetic order, or give one to a crystal that really has none.", "With a U, an order of the d orbitals can distort a crystal far more than it really does."], "caution": "Some of these results are doubtful; see the notes after them.", "values": {"neel_temperature_K": 2.6, "mean_field_temperature_K": 5.5, "curie_weiss_temperature_K": -4.2, "model_keeps_the_order": false, "magnon_bandwidth_meV": null, "mean_spins_with_what_they_induce_μB": {"V": 2.0}, "chief_couplings": [{"pair": "V–V", "distance_Å": 5.84, "neighbours": 4, "spins": "half opposed", "J_meV": 0.09}, {"pair": "V–V", "distance_Å": 6.14, "neighbours": 2, "spins": "opposed", "J_meV": -0.42}, {"pair": "V–V", "distance_Å": 6.15, "neighbours": 2, "spins": "opposed", "J_meV": -0.29}]}, "structure": {"cell": {"a": 9.931, "b": 6.136, "c": 6.152, "beta": 91.8}, "sites": [["Li", "2a", 0, 0, 0], ["Li", "2b", 0, 0.5148, 0.5], ["Li", "4c", 0.209, 0.2263, 0.773], ["Y", "2a", 0, 0.5126, 0], ["Y", "4c", 0.2486, 0.2454, 0.2627], ["V", "2b", 0, 0.0038, 0.5], ["O", "4c", 0.0115, 0.2428, 0.2567], ["O", "4c", 0.0197, 0.7576, 0.7342], ["O", "4c", 0.2048, 0.0206, 0.5227], ["O", "4c", 0.2262, 0.4906, 0.9928]], "relaxed_in": "r²SCAN+U (U = 1 eV on V)", "starting_structure": "a calculated one from the Materials Project"}, "ground_state": {"method": "r²SCAN+U", "program": "dft", "energy_above_hull_meV_per_atom": 64, "magnetic_order": "antiferromagnetic"}, "notes_on_the_results": {"notes": ["They are fitted to E = −Σ J e·e over pairs of unit vectors, so a positive J favours parallel spins. There are 7 couplings, out to 8.6 Å, which take in those of longer bonds. Of the couplings, 3 are too small to tell from none, and taken as none. The fit has no separate term for one bond within that reach, at 8.59 Å, so its coupling is either missing or taken in by others. The fit misses the energies by 0.00 meV per spin, where those energies span 1.6 meV per spin.", "All of one atom's couplings add up to: V +1.43 meV. In such a sum each counts as positive where it favours this order. In the model, parallel spins lie 1.3 meV per spin above this order, with the structure held.", "Cooled in UppASD, the model ends in a spiral or canted state, under 0.01 meV per spin below this order. That gain is 0.6% of the cooled state's energy. In that state the V–V pairs at 5.84 Å that are opposed in this order have a mean cosine of −0.41, and the V–V pairs at 5.84 Å that are parallel in this order have a mean cosine of +0.50.", "In a classical Monte Carlo (UppASD) the cooled state orders at 2.6 K, against 5.5 K in mean field. That state isn't the collinear order that was calculated, but is nearly level with it and has no net moment either, so its temperatures are taken for the crystal's. In one direction its order has next to no stiffness, since its layers or chains are hardly coupled or since couplings cancel, and a lone layer or chain of such spins never quite orders. So the Monte Carlo's figure is only an estimate: the temperature at which the order spreads across the finite sample that was simulated, or across one of its layers. Whether and where the real crystal orders would depend on its anisotropy and on quantum fluctuations, which are left out.", "The remaining notes are on the crystal's structure and ground state.", "The crystal's relaxation began in space group C222 with 16 atoms in the primitive cell, and didn't keep that symmetry.", "Another structure of this formula, one from the Materials Project in space group P1, lies 5 meV per atom below the crystal."]}, "run_times": {"this_property": ["r²SCAN+U single point, 17 runs (spin-polarised): from 27 s (32 atoms, 36 k-points) to 2.2 min (64 atoms, 18 k-points) on 16 vCPUs, summing to 19 min.", "UppASD, classical Heisenberg Monte Carlo temperature scan with the model's ground state and spin waves (2 spins and 8 couplings per cell, supercells of some thousands of spins): 83 s on 16 vCPUs (AMD EPYC).", "Together these used 5.4 vCPU-hours."]}}